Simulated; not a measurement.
{"formula": "Cs2CeAg2Se4", "space_group": "C2/m", "property": "electric field gradients and quadrupole couplings", "method": {"name": "r²SCAN+rVV10", "program": "dft", "known_error": "In our tests on 74 crystals, 83 quadrupole couplings of various elements lay typically 10% from the measured ones, and within 25% four times in five, though small ones can be far off."}, "notes": ["The gradients are for atoms at rest. Vzz is the tensor's principal value of largest size. A coupling is the size of eQVzz/h, for the isotope's tabulated quadrupole moment Q (Stone, IAEA, INDC(NDS)-0833, 2021). A site's number counts its element's sites in the structure's order.", "Spin–orbit coupling is left out, which can move the gradients at and beside Ce. In our tests it moved some heavy elements' by next to nothing, and Bi's in Bi₂Se₃ by over half.", "The remaining notes are on the crystal's structure and ground state.", "r²SCAN leaves the 4f electron of trivalent Ce at the Fermi level, which can make an insulator a metal. A partly filled 4f shell has several states in r²SCAN, and a calculation can end in one that is up to 0.1 eV per atom above the lowest.", "r²SCAN+rVV10 puts Cu's and Ag's filled d levels too high, so such a compound's gap is typically 0.6 to 1.1 eV too narrow, and can close."], "caution": "Some of these results are doubtful; see the notes after them.", "structure": {"cell": {"a": 15.595, "b": 4.309, "c": 8.402, "beta": 108.58}, "sites": [["Cs", "4i", 0.1358, 0, 0.5674], ["Ag", "4i", 0.319, 0, 0.0174], ["Ce", "2a", 0, 0, 0], ["Se", "4i", 0.1903, 0, 0.1785], ["Se", "4i", 0.4871, 0, 0.2244]], "relaxed_in": "r²SCAN+rVV10", "starting_structure": "a calculated one from the Alexandria database"}, "values": {"sites": {"Cs": {"Vzz_1e21_V_per_m2": -6.57, "asymmetry": 0.13, "Vzz_axis": "at 54° to its shortest bond (to Se)", "isotope": "133Cs", "quadrupole_coupling_size_MHz": 0.545, "highest_NQR_line_MHz": 0.117}, "Ag": {"Vzz_1e21_V_per_m2": -1.39, "asymmetry": 0.44}, "Ce": {"Vzz_1e21_V_per_m2": null}, "Se1": {"Vzz_1e21_V_per_m2": -9.99, "asymmetry": 0.86}, "Se2": {"Vzz_1e21_V_per_m2": 7.6, "asymmetry": 0.1}}}, "ground_state": {"method": "r²SCAN+rVV10", "program": "dft", "energy_above_hull_meV_per_atom": 0, "magnetic_order": "none"}, "notes_on_the_results": {"notes": ["In 10²¹ V/m², Vzz comes out as +8.6 (asymmetry 0.60) at Ce. That isn't given as a value, since the f shell may be partly filled, and this calculation can't be relied on for which of its orbitals are filled.", "Where the asymmetry is near 1, Vzz's sign and axis say little.", "The remaining notes are on the crystal's structure and ground state.", "Its Ce comes out tetravalent, with no moment, which is doubtful in a compound without N, O, F or Cl: in our tests Ce was trivalent in all 30 such compounds that had a gap and a measured structure, though most of their formulas ask for that. So the real crystal, if it exists, may have moments on Ce, and then a narrower gap or none, whatever the method's usual error."]}, "run_times": {"this_property": ["r²SCAN+rVV10 single point with electric field gradients (9 atoms, 144 k-points): 68 s on 4 vCPUs (Intel Xeon)."]}}